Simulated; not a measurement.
{"property": "binding energies and charge levels of a defect pair", "host": "wurtzite AlN", "formula": "AlN", "space_group": "P6_3mc", "defect": "O on a site of N next to Zn on a site of Al", "symbol": "O_N–Zn_Al", "method": "The defects' values and the gaps are calculated by DFT, and not measured. The main ones are the hybrid HSE06's, with PBE0's and r²SCAN's beside them where those were obtained. The program is the DFT code, a plane-wave PAW code, at 420 eV, with one mean-value k-point in each supercell. In every functional the cell is held at r²SCAN's lattice, and the host's sites and the distances between them are r²SCAN's. At each charge r²SCAN relaxed many starts in the small cell (sites, bonds made or broken, spins and random moves), and the best of those in the main cell. HSE06 then relaxed the best few at the charges that might be stable, with further starts where a carrier might settle on one atom. PBE0, whose gap is wider, relaxed HSE06's lowest states again. Charged cells have Kumagai and Oba's correction (Phys. Rev. B 89, 195205), by our own code, with the static permittivity. Band edges are the perfect crystal's in the same functional, a hybrid's from a coarse mesh plus r²SCAN's change to a fine one, and they aren't shifted to the measured gap. As a check of the size, r²SCAN's lowest structures were relaxed again in the large cell. There is no spin–orbit coupling, dispersion term or vibrational energy. Each run's spin is collinear and fixed. Open shells with no net spin were tried only on dangling bonds in a covalent crystal, or where some moments had turned over by themselves. Holes on separate anions were mostly tried only with parallel spins, so their net spin is undecided.", "known_error": "Against 60 measured levels of pairs, most of them in Si and none a deep one in an oxide, this method's HSE06 missed by 0.09 eV on average and by at most 0.42, so close levels or spins may be in the wrong order, and 14 of the 60 came out metastable or at or beyond a band's edge. Against 18 measured binding energies HSE06 missed by 0.21 eV on average and by at most 0.74, nearly always binding too strongly. Other functionals' values weren't checked against measurements. Levels in wide-gap oxides and nitrides are probably less sure, since they move with the share of exact exchange. The large cell moved about 95% of r²SCAN's levels and bindings by 0.09 eV or less, though it tends to move a layered host's further. Searching 61 defects again, with three times the random moves, found a lower state in HSE06 for 5 of them, by 0.2 to 0.5 eV, and at 7 of 183 stable charges.", "definitions": "The two parts are nearest neighbours of their kinds of site, and an interstitial lies beside its partner or on an atom beside it. A binding energy is the separate parts' energy less the pair's, so it's positive where they attract. At a fixed charge the parts share it in the cheapest way that their counted states allow, which may leave a hole (h⁺) or an electron (e⁻) to the crystal. At a given Fermi level each has its own stable charge, and electrons come and go at that level. A neutral defect is the lowest of its neutral state and its charged ones with their carriers given to the crystal, at the band's edge or self-trapped. Each charge has the lowest sites, shape and spin that were found for it, so a level may join states on unlike sites. Levels are thermodynamic. Stable charges, structures and unlabelled values are HSE06's. A level at or just beyond an edge is of a localised state, and may lie inside the real gap, above all where HSE06's is too narrow. Another functional's values are for the same charges, from its own valence band, and may lie outside its own gap. They're left out where no such state was obtained in it, or its lowest isn't counted. A state isn't counted if a carrier has over 30% of its weight spread on the far half of the atoms, so shallow, hydrogen-like levels are missing, and such a donor or acceptor shows as charged across the gap. Nor is one in which the host breaks down at an extreme charge, by joining its anions with more holes than the parts bring or by further atoms leaving their sites, though most that have a milder charge's shape do count, as do most pairs with v_O at +2. Such states weren't searched in full. A state's energy is its cell's less the perfect cell's, with its electrons exchanged at the valence band's top and no reservoir for its atoms. Its nearest atoms are in Å from its middle. An atom's moment is the spin in its share of the cell, which can be a neighbour's dangling bond's. A small v is a vacancy.", "notes_with_values_in_HSE06_unless_they_name_another_method": [], "band_gap_eV": {"HSE06": 5.6, "PBE0": 6.32, "r2SCAN": 4.88}, "binding_energies": {"at_fixed_charge": [{"reaction": "O_N(+1) + Zn_Al(0) → O_N–Zn_Al(+1)", "binding_eV": {"HSE06": 0.39, "PBE0": 0.39, "r2SCAN": 0.46, "r2SCAN_in_the_large_cell": 0.47}}, {"reaction": "O_N(+1) + Zn_Al(-1) → O_N–Zn_Al(0)", "binding_eV": {"HSE06": 1.09, "PBE0": 1.09, "r2SCAN": 1.09, "r2SCAN_in_the_large_cell": 1.08}}], "by_fermi_level_in_HSE06": [{"fermi_level": "the valence band's top", "reaction": "O_N(+1) + Zn_Al(+1) + e⁻ → O_N–Zn_Al(+1)", "binding_eV": {"HSE06": 0.26}}, {"fermi_level": "mid-gap", "reaction": "O_N(+1) + Zn_Al(-1) → O_N–Zn_Al(0)", "binding_eV": {"HSE06": 1.09}}, {"fermi_level": "the conduction band's bottom", "reaction": "O_N(-1) + Zn_Al(-1) → O_N–Zn_Al(0) + 2 e⁻", "binding_eV": {"HSE06": 0.18}}], "between_neutral_defects_in_HSE06": {"binding_eV": {"HSE06": 5.5}, "with_their_carriers_in_the_crystal": []}, "further_apart_in_r2SCAN": {"charge": 0, "about": "Some pairings beyond nearest neighbours, on the nearest pair's kinds of site, each relaxed once at its spin, with no search. A negative energy means that it's bound more strongly.", "pairings": [{"sites_apart_Å": 3.08, "energy_above_the_nearest_pair_eV": {"r2SCAN": 0.58}}, {"sites_apart_Å": 3.64, "energy_above_the_nearest_pair_eV": {"r2SCAN": 0.63}}, {"sites_apart_Å": 3.64, "energy_above_the_nearest_pair_eV": {"r2SCAN": 0.65}}, {"sites_apart_Å": 4.37, "energy_above_the_nearest_pair_eV": {"r2SCAN": 0.62}}, {"sites_apart_Å": 4.37, "energy_above_the_nearest_pair_eV": {"r2SCAN": 0.64}}]}}, "stable_charges_in_HSE06": [1, 0], "charge_transition_levels": [{"transition": "(+1/0)", "above_valence_band_eV": {"HSE06": 0.21, "PBE0": 0.56, "r2SCAN": -0.08, "r2SCAN_in_the_large_cell": -0.05}, "below_conduction_band_in_HSE06_eV": 5.39}], "levels_at_or_just_beyond_an_edge_in_HSE06": [{"transition": "(0/-2)", "above_valence_band_eV": {"HSE06": 5.62, "PBE0": 6.0, "r2SCAN": 5.03, "r2SCAN_in_the_large_cell": 5.03}, "below_conduction_band_in_HSE06_eV": -0.02, "below_conduction_band_in_PBE0_eV": 0.32}], "parts_alone": {"O_N": {"stable_charges_in_HSE06": [1, -1], "charge_transition_levels": [{"transition": "(+1/-1)", "above_valence_band_eV": {"HSE06": 5.14, "PBE0": 5.52, "r2SCAN": 4.61, "r2SCAN_in_the_large_cell": 4.62}, "below_conduction_band_in_HSE06_eV": 0.46}], "levels_of_metastable_charges_between": [{"transition": "(+1/0)", "above_valence_band_eV": {"HSE06": 5.31, "PBE0": 5.69, "r2SCAN": 4.69, "r2SCAN_in_the_large_cell": 4.69}, "below_conduction_band_in_HSE06_eV": 0.29}, {"transition": "(0/-1)", "above_valence_band_eV": {"HSE06": 4.97, "PBE0": 5.35, "r2SCAN": 4.53, "r2SCAN_in_the_large_cell": 4.54}, "below_conduction_band_in_HSE06_eV": 0.62}]}, "Zn_Al": {"stable_charges_in_HSE06": [1, 0, -1], "charge_transition_levels": [{"transition": "(+1/0)", "above_valence_band_eV": {"HSE06": 0.13, "PBE0": 0.48, "r2SCAN": -0.14, "r2SCAN_in_the_large_cell": -0.15}, "below_conduction_band_in_HSE06_eV": 5.47}, {"transition": "(0/-1)", "above_valence_band_eV": {"HSE06": 0.9, "PBE0": 1.27, "r2SCAN": 0.55, "r2SCAN_in_the_large_cell": 0.56}, "below_conduction_band_in_HSE06_eV": 4.7}]}}, "states": [{"method": "HSE06", "charge": 2, "stable_for_fermi_levels_eV": null, "net_spin_μB": 0, "structure": "One Zn lies on a 4-fold site of Al, with 3 N at 1.92 to 2.07 Å and 1 O at 2.17 Å. One O lies on a 4-fold site of N, with 3 Al at 1.88 to 1.91 Å and 1 Zn at 2.17 Å. Those two atoms are 2.17 Å apart.", "energy_eV": {"HSE06": -2961.316}, "of_which_Kumagai_Oba_correction_eV": 0.74}, {"method": "HSE06", "charge": 1, "stable_for_fermi_levels_eV": [0.0, 0.21], "net_spin_μB": 1, "structure": "One Zn lies on a 4-fold site of Al, with 3 N at 1.92 to 2.13 Å and 1 O at 2.15 Å. One O lies on a 4-fold site of N, with 3 Al at 1.88 to 1.91 Å and 1 Zn at 2.15 Å. Those two atoms are 2.15 Å apart. Its largest moments, in μB, are 0.54 on N, 0.10 on N and 0.10 on N.", "energy_eV": {"HSE06": -2962.109}, "of_which_Kumagai_Oba_correction_eV": 0.226, "nearest_atoms": ["Zn -0.90 0.52 0.28", "O 0.90 -0.52 -0.28", "Al 2.36 0.47 0.36", "Al 0.78 -2.29 0.36", "Al 0.78 -0.45 -2.19", "N -2.43 -0.51 -0.23", "N -0.78 2.37 -0.23", "N -0.80 0.46 2.41"], "next_state_found": {"method": "HSE06", "higher_by_eV": {"HSE06": 0.15}, "net_spin_μB": 1, "structure": "One Zn lies on a 4-fold site of Al, with 3 N at 1.91 to 2.09 Å and 1 O at 2.18 Å. One O lies on a 4-fold site of N, with 3 Al at 1.89 to 1.90 Å and 1 Zn at 2.18 Å. Those two atoms are 2.18 Å apart. Its largest moments, in μB, are 0.52 on N and 0.11 on N."}}, {"method": "HSE06", "charge": 0, "stable_for_fermi_levels_eV": [0.21, 5.6], "net_spin_μB": 0, "structure": "One Zn lies on a 4-fold site of Al, with 3 N at 1.96 to 1.98 Å and 1 O at 2.25 Å. One O lies on a 4-fold site of N, with 3 Al at 1.87 to 1.89 Å and 1 Zn at 2.25 Å. Those two atoms are 2.25 Å apart.", "energy_eV": {"HSE06": -2961.903}, "of_which_Kumagai_Oba_correction_eV": 0, "nearest_atoms": ["Zn -0.92 0.53 0.36", "O 0.92 -0.53 -0.36", "Al 2.35 0.46 0.30", "Al 0.78 -2.27 0.30", "Al 0.77 -0.45 -2.24", "N -2.44 -0.50 -0.33", "N -0.78 2.36 -0.33", "N -0.78 0.45 2.34"], "next_state_found": {"method": "HSE06", "higher_by_eV": {"HSE06": 0.07}, "net_spin_μB": 0, "structure": "One O lies on a 4-fold site of N, with 3 Al at 1.88 Å and 1 Zn at 2.25 Å. One Zn lies on a 4-fold site of Al, with 3 N at 1.96 Å and 1 O at 2.25 Å. Those two atoms are 2.25 Å apart."}}, {"method": "HSE06", "charge": -1, "stable_for_fermi_levels_eV": null, "net_spin_μB": 1, "structure": "One O lies 0.55 Å from a 4-fold site of N, with 3 Al at 1.79 to 1.83 Å. One Zn lies on a 4-fold site of Al, with 3 N at 2.03 to 2.04 Å and 1 O at 2.49 Å. Those two atoms are 2.49 Å apart. Its largest moments, in μB, are 0.27 on Zn and 0.14 on O.", "energy_eV": {"HSE06": -2956.064}, "of_which_Kumagai_Oba_correction_eV": 0.167}, {"method": "HSE06", "charge": -2, "stable_for_fermi_levels_eV": null, "net_spin_μB": 0, "structure": "One Zn lies on a 4-fold site of Al, with 3 N at 2.10 to 2.13 Å and 1 Al at 2.72 Å. One O lies 0.94 Å from a 4-fold site of N, with 3 Al at 1.74 to 1.84 Å. Those two atoms are 2.73 Å apart.", "energy_eV": {"HSE06": -2950.658}, "of_which_Kumagai_Oba_correction_eV": 0.719}, {"method": "HSE06", "charge": -3, "stable_for_fermi_levels_eV": null, "net_spin_μB": 1, "structure": "One O lies between the sites, with 3 Al at 1.77 to 1.86 Å. One Zn lies on a 4-fold site of Al, with 3 N at 2.12 to 2.18 Å. A 4-fold site of N is empty, 1.17 Å from the O and 1.71 Å from the Zn. Those two atoms are 2.87 Å apart. Its largest moments, in μB, are 0.20 on Al.", "energy_eV": {"HSE06": -2943.827}, "of_which_Kumagai_Oba_correction_eV": 1.644}], "search": {"charges_tried": [-4, -3, -2, -1, 0, 1, 2, 3, 4], "r2SCAN_relaxations_in_the_small_cell": 399, "r2SCAN_relaxations_in_the_main_cell": 36, "HSE06_relaxations": 19}, "host_crystal": {"lattice": "relaxed in r²SCAN", "primitive_cell_Å": ["3.1066 0.0000 0.0000", "-1.5533 2.6904 0.0000", "0.0000 0.0000 4.9785"], "atoms_Å": ["Al 0.0000 1.7936 0.0010", "Al 1.5533 0.8968 2.4902", "N 0.0000 1.7936 1.9008", "N 1.5533 0.8968 4.3900"], "static_permittivity_in_r2SCAN_xx_yy_zz": [7.7, 7.7, 9.1], "supercells": {"small": {"atoms": 72, "nearest_image_Å": 9.6}, "main": {"atoms": 160, "nearest_image_Å": 12.4, "matrix": [[-4, 0, 0], [1, -2, 2], [2, 5, 0]], "k_point": [0.188, 0.145, 0.25]}, "large": {"atoms": 320, "nearest_image_Å": 15.9}}}, "run_times": ["search of many r²SCAN relaxations, four at a time, in the small cell, 13 runs (72 atoms): 315 to 950 s each on 16 vCPUs (AMD EPYC).", "r²SCAN relaxation, in the main cell, 43 runs: 26 to 155 s each on 8 vCPUs (AMD EPYC, Intel Xeon).", "HSE06 band edges, in the primitive cell (4 atoms): 8 s on 32 vCPUs (AMD EPYC).", "r²SCAN band edges, in the primitive cell, 2 runs (4 atoms): 6 to 10 s each on 32 vCPUs (AMD EPYC).", "HSE06 relaxation, in the main cell, 20 runs: 5 to 16 s each on one H100.", "r²SCAN relaxation, in the large cell: 29 s on 32 vCPUs (AMD EPYC).", "r²SCAN relaxation, in the large cell, 3 runs: 5 to 6 s each on one H100.", "PBE0 relaxation, in the main cell, 4 runs: 4 to 8 s each on one H100.", "PBE0 band edges, in the primitive cell (4 atoms): 9 s on 32 vCPUs (AMD EPYC)."]}